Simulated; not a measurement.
{"material": "amorphous Ti₀.₇Ga₀.₃O₁.₈₅ on Ge", "family": "amorphous insulators on silicon, germanium and other cubic channels", "design": {"channel": "Ge", "host": "Ti", "guest": "Ga", "share": 0.3, "nitrogen": 0}, "what": "one periodic stack of amorphous Ti₀.₇Ga₀.₃O₁.₈₅ and Ge(001), with two interfaces", "formula": "Ga14Ti33Ge88O103", "method": "A stack is periodic, with two abrupt interfaces on Ge(001), and has no native oxide, interlayer, hydrogen or fixed charge. The insulator has just enough extra anions to take the electrons of the faces' cut bonds. The insulator was melted and quenched between the faces by the learned potential PET-MAD, with every mass set to 25 u, under restraints that keep the channel whole, its back bonds free of anions, the anions apart and the film unpolarised. Then r²SCAN relaxed it for up to about eight steps at one k-point, with the channel's inner planes held, and lined up the two sides by the potentials at their atoms. The insulator's edges are medians over 6 cells of the glass alone, which PET-MAD quenched and r²SCAN relaxed. They are from PBE0 with 1/ε∞ of exact exchange, in one snapshot of PET-MAD's zero-point and 300 K vibrations. The channel's edges are HSE06's at r²SCAN's lattice, with the valence edge raised as spin–orbit coupling raises r²SCAN's. The code is our DFT code, but for the channel's lattice and spin–orbit shift and the glass's ε∞, which are VASP's.", "check_against_measurements": {"summary": "This method failed its check, against internal photoemission from one group on 12 channels and photoemission from seven groups on silicon. Between channels, a change in the insulator's conduction edge over the channel's valence edge was 0.68 eV off (root mean square), where 0.5 was allowed and predicting no change gives 0.70. A change of insulator was 0.69 eV off for electrons, against 0.64, and 0.87 for holes, against 0.92. Without silica, both were about twice as far off as predicting no change. Against internal photoemission, the conduction edges of insulators other than silica lay 0.5 eV too low on silicon, on average, and 0.5 eV too high on germanium. Barriers for holes were 0.7 eV too high on average, and Al₂O₃'s and HfO₂'s on silicon 0.9 to 2.3 eV too high. Nine of the alloy channels weren't compared, SiGe among them. The channel's gap, which the barrier for electrons subtracts, is unchecked, as are the density, the permittivity and the bonds.", "properties": {}}, "caveats": ["The potential feels no long-range field, and it sets where the ions near the interface end up, and so the interface's dipole. Melting eight pairs again in r²SCAN moved their mean barriers by up to 0.7 eV, and the standard errors leave that out.", "A stack has a gap if r²SCAN gives it over 0.3 eV at its one k-point. The others are averaged in, and the mean is unsound if they are the majority.", "By our own rule, a cell is partly crystallised if its cations' strongest Bragg peak is over half a perfect crystal's. Glassy ones have 0.15 to 0.4 of it, and some lie between.", "The hybrid's gaps of these glasses can miss those of real films by about 2 eV either way. Silica's is 9.9 eV against a measured 8.9 (Afanas'ev and Stesmans, 2000)."], "this_stack": {"electron_barrier_ev": 0.861, "hole_barrier_ev": 3.541, "r2scan_gap_at_one_k_point_ev": 0.602}, "mean_of_all_stacks": {"electron_barrier_ev": 1.194, "hole_barrier_ev": 3.208, "percent_with_a_gap": 100.0}, "partly_crystallised": false, "strongest_bragg_peak_of_the_cations": 0.189, "mean_atom_of_the_channel_faces": {"bonds_to_insulator_anions": 2.062, "bonds_to_insulator_cations": 0.062, "bonds_along_the_face": 0.0, "share_with_under_four_bonds": 0.0}, "largest_force_left_ev_angstrom": 0.103, "quench_ps": 14.1, "structure_from_learned_potential": {"lattice_angstrom": [[11.361, 0.0, 0.0], [0.0, 11.361, 0.0], [0.0, 0.0, 32.908]], "sites_fractional": [["Ge", 0.9733, 0.9864, 0.4334], ["Ge", 0.2753, 0.2669, 0.435], ["Ge", 0.0186, 0.5176, 0.4354], ["Ge", 0.2205, 0.7283, 0.4246], ["Ge", 0.5095, 0.004, 0.4379], ["Ge", 0.7132, 0.2199, 0.4323], ["Ge", 0.4753, 0.4854, 0.4286], ["Ge", 0.7735, 0.7718, 0.4332], ["Ge", 0.1226, 0.3689, 0.3926], ["Ge", 0.3753, 0.1184, 0.392], ["Ge", 0.1114, 0.8784, 0.388], ["Ge", 0.3676, 0.6219, 0.3851], ["Ge", 0.619, 0.37, 0.3891], ["Ge", 0.863, 0.1212, 0.3893], ["Ge", 0.6225, 0.8732, 0.3913], ["Ge", 0.8752, 0.6229, 0.391], ["Ge", 0.9959, 0.2468, 0.3482], ["Ge", 0.2474, 0.9992, 0.3474], ["Ge", 0.9954, 0.7471, 0.3452], ["Ge", 0.243, 0.4925, 0.3453], ["Ge", 0.4955, 0.2454, 0.3461], ["Ge", 0.7447, 0.996, 0.3456], ["Ge", 0.4997, 0.7494, 0.3465], ["Ge", 0.7483, 0.4976, 0.3477], ["Ge", 0.125, 0.125, 0.3021], ["Ge", 0.375, 0.375, 0.3021], ["Ge", 0.125, 0.625, 0.3021], ["Ge", 0.375, 0.875, 0.3021], ["Ge", 0.625, 0.125, 0.3021], ["Ge", 0.875, 0.375, 0.3021], ["Ge", 0.625, 0.625, 0.3021], ["Ge", 0.875, 0.875, 0.3021], ["Ge", 0.0, 0.0, 0.2589], ["Ge", 0.25, 0.25, 0.2589], ["Ge", 0.0, 0.5, 0.2589], ["Ge", 0.25, 0.75, 0.2589], ["Ge", 0.5, 0.0, 0.2589], ["Ge", 0.75, 0.25, 0.2589], ["Ge", 0.5, 0.5, 0.2589], ["Ge", 0.75, 0.75, 0.2589], ["Ge", 0.125, 0.375, 0.2158], ["Ge", 0.375, 0.125, 0.2158], ["Ge", 0.125, 0.875, 0.2158], ["Ge", 0.375, 0.625, 0.2158], ["Ge", 0.625, 0.375, 0.2158], ["Ge", 0.875, 0.125, 0.2158], ["Ge", 0.625, 0.875, 0.2158], ["Ge", 0.875, 0.625, 0.2158], ["Ge", 0.0, 0.25, 0.1726], ["Ge", 0.25, 0.0, 0.1726], ["Ge", 0.0, 0.75, 0.1726], ["Ge", 0.25, 0.5, 0.1726], ["Ge", 0.5, 0.25, 0.1726], ["Ge", 0.75, 0.0, 0.1726], ["Ge", 0.5, 0.75, 0.1726], ["Ge", 0.75, 0.5, 0.1726], ["Ge", 0.125, 0.125, 0.1295], ["Ge", 0.375, 0.375, 0.1295], ["Ge", 0.125, 0.625, 0.1295], ["Ge", 0.375, 0.875, 0.1295], ["Ge", 0.625, 0.125, 0.1295], ["Ge", 0.875, 0.375, 0.1295], ["Ge", 0.625, 0.625, 0.1295], ["Ge", 0.875, 0.875, 0.1295], ["Ge", 0.0062, 0.9991, 0.0838], ["Ge", 0.2482, 0.2455, 0.0846], ["Ge", 0.0031, 0.4981, 0.0865], ["Ge", 0.2578, 0.7482, 0.0854], ["Ge", 0.5047, 0.0004, 0.0828], ["Ge", 0.7461, 0.2519, 0.0857], ["Ge", 0.5037, 0.4983, 0.0876], ["Ge", 0.7581, 0.7509, 0.0849], ["Ge", 0.1206, 0.372, 0.0418], ["Ge", 0.3783, 0.131, 0.0395], ["Ge", 0.1362, 0.8676, 0.0403], ["Ge", 0.3964, 0.6286, 0.0433], ["Ge", 0.6197, 0.3781, 0.0421], ["Ge", 0.882, 0.139, 0.0437], ["Ge", 0.6406, 0.8758, 0.0396], ["Ge", 0.8958, 0.6324, 0.0423], ["Ge", 0.951, 0.3027, 0.9968], ["Ge", 0.2862, 0.9718, 0.9993], ["Ge", 0.0659, 0.7022, 0.9958], ["Ge", 0.2681, 0.492, 0.0084], ["Ge", 0.4724, 0.2837, 0.9944], ["Ge", 0.7888, 0.9941, 0.0009], ["Ge", 0.5413, 0.7297, 0.9952], ["Ge", 0.7496, 0.5167, 0.0069], ["O", 0.5291, 0.2281, 0.9491], ["O", 0.3938, 0.2615, 0.7805], ["O", 0.4765, 0.6356, 0.6483], ["Ti", 0.3205, 0.1346, 0.7536], ["Ti", 0.3542, 0.3997, 0.7339], ["O", 0.3755, 0.3811, 0.4483], ["Ga", 0.4113, 0.8981, 0.9335], ["Ga", 0.2142, 0.0455, 0.6725], ["O", 0.2084, 0.6587, 0.8436], ["Ga", 0.144, 0.5401, 0.6583], ["O", 0.289, 0.7957, 0.4657], ["Ti", 0.0065, 0.4295, 0.536], ["O", 0.9591, 0.7955, 0.6966], ["O", 0.6672, 0.5478, 0.5474], ["Ga", 0.6223, 0.1174, 0.926], ["Ti", 0.8461, 0.9354, 0.5703], ["O", 0.0382, 0.0649, 0.4724], ["O", 0.4151, 0.7586, 0.7243], ["Ti", 0.0777, 0.8087, 0.6639], ["O", 0.0311, 0.8217, 0.871], ["O", 0.7095, 0.8934, 0.5459], ["O", 0.9015, 0.4605, 0.8323], ["O", 0.2614, 0.93, 0.5412], ["Ga", 0.787, 0.566, 0.8416], ["O", 0.3936, 0.4773, 0.8417], ["O", 0.5279, 0.9938, 0.9067], ["O", 0.2741, 0.9867, 0.9463], ["O", 0.7623, 0.1788, 0.7838], ["Ti", 0.2359, 0.2473, 0.5386], ["Ti", 0.6176, 0.3809, 0.6718], ["Ti", 0.4717, 0.9001, 0.7431], ["O", 0.8537, 0.9809, 0.8392], ["O", 0.8815, 0.7763, 0.5825], ["O", 0.7212, 0.5913, 0.8913], ["Ga", 0.9336, 0.8456, 0.8265], ["Ti", 0.1887, 0.6574, 0.5775], ["O", 0.9569, 0.2741, 0.5293], ["O", 0.1274, 0.6239, 0.4481], ["O", 0.5008, 0.087, 0.7537], ["O", 0.6208, 0.0414, 0.8323], ["O", 0.7403, 0.1629, 0.8886], ["O", 0.7257, 0.7708, 0.688], ["Ti", 0.6057, 0.6398, 0.5088], ["O", 0.4511, 0.3693, 0.6856], ["Ti", 0.651, 0.6702, 0.6557], ["Ga", 0.7954, 0.2327, 0.5257], ["O", 0.1938, 0.7492, 0.7605], ["O", 0.1382, 0.3971, 0.8257], ["O", 0.0396, 0.9638, 0.6371], ["O", 0.0445, 0.598, 0.5577], ["O", 0.8415, 0.0802, 0.5362], ["O", 0.6435, 0.6808, 0.762], ["O", 0.023, 0.6466, 0.6359], ["Ti", 0.9029, 0.1593, 0.9092], ["O", 0.17, 0.9093, 0.6999], ["O", 0.7957, 0.817, 0.9153], ["O", 0.9913, 0.8892, 0.7741], ["Ti", 0.936, 0.0771, 0.6566], ["Ti", 0.5176, 0.4198, 0.817], ["O", 0.8223, 0.7203, 0.8219], ["Ga", 0.2475, 0.5156, 0.8219], ["Ti", 0.9196, 0.3297, 0.6439], ["Ga", 0.0037, 0.1036, 0.525], ["O", 0.0827, 0.1364, 0.685], ["O", 0.9746, 0.4773, 0.4845], ["Ti", 0.2846, 0.6637, 0.7282], ["O", 0.5203, 0.5555, 0.4738], ["Ga", 0.7078, 0.9182, 0.663], ["O", 0.5074, 0.7547, 0.5347], ["O", 0.2853, 0.6955, 0.54], ["O", 0.5683, 0.2775, 0.8355], ["O", 0.6542, 0.5097, 0.8148], ["O", 0.9391, 0.2159, 0.8561], ["Ti", 0.7082, 0.4402, 0.5876], ["Ti", 0.5262, 0.1256, 0.6923], ["O", 0.1393, 0.1307, 0.557], ["O", 0.3283, 0.9567, 0.7551], ["O", 0.4029, 0.0589, 0.831], ["O", 0.1795, 0.6836, 0.6848], ["O", 0.0117, 0.9505, 0.5548], ["O", 0.5143, 0.1514, 0.64], ["Ti", 0.4061, 0.5033, 0.6436], ["O", 0.3588, 0.8524, 0.8797], ["Ti", 0.3587, 0.8366, 0.5116], ["Ga", 0.0861, 0.2174, 0.7336], ["O", 0.9728, 0.2834, 0.7658], ["O", 0.8768, 0.8749, 0.4533], ["Ti", 0.1603, 0.9065, 0.7639], ["O", 0.8329, 0.0029, 0.6962], ["Ti", 0.6747, 0.787, 0.7987], ["O", 0.0464, 0.7537, 0.9461], ["O", 0.6145, 0.1125, 0.453], ["O", 0.7562, 0.6027, 0.6217], ["Ti", 0.1569, 0.9586, 0.581], ["Ti", 0.802, 0.2656, 0.7393], ["Ga", 0.8724, 0.8827, 0.7328], ["O", 0.9715, 0.022, 0.9148], ["O", 0.5154, 0.8646, 0.795], ["O", 0.4851, 0.9857, 0.5748], ["O", 0.5534, 0.4319, 0.6211], ["O", 0.364, 0.3936, 0.9802], ["O", 0.3645, 0.2307, 0.5689], ["O", 0.2327, 0.2923, 0.7312], ["O", 0.2683, 0.037, 0.6203], ["O", 0.5707, 0.9681, 0.6932], ["O", 0.8888, 0.4537, 0.5827], ["Ti", 0.6662, 0.7297, 0.9061], ["Ti", 0.7715, 0.1075, 0.8344], ["O", 0.7009, 0.3064, 0.5619], ["O", 0.6473, 0.2391, 0.7048], ["Ti", 0.4903, 0.9318, 0.8521], ["O", 0.8452, 0.4122, 0.9815], ["O", 0.3498, 0.1177, 0.6975], ["O", 0.7514, 0.0812, 0.9581], ["O", 0.4093, 0.8706, 0.9915], ["Ga", 0.6503, 0.5246, 0.7524], ["O", 0.7488, 0.8911, 0.7679], ["O", 0.0484, 0.4121, 0.6596], ["O", 0.172, 0.5912, 0.9814], ["O", 0.1622, 0.0931, 0.7627], ["O", 0.9745, 0.2489, 0.9472], ["O", 0.7587, 0.3702, 0.6424], ["O", 0.6099, 0.7989, 0.8584], ["O", 0.7637, 0.2889, 0.4755], ["O", 0.8901, 0.237, 0.6907], ["O", 0.4603, 0.9417, 0.4834], ["O", 0.2973, 0.5086, 0.6917], ["Ti", 0.9931, 0.3402, 0.8215], ["O", 0.192, 0.901, 0.8186], ["O", 0.7691, 0.4134, 0.7461], ["O", 0.2857, 0.5283, 0.7655], ["O", 0.167, 0.8022, 0.6041], ["O", 0.8011, 0.991, 0.6215], ["O", 0.6635, 0.622, 0.9783], ["O", 0.6174, 0.8171, 0.6236], ["Ti", 0.1968, 0.804, 0.8605], ["Ga", 0.4095, 0.1067, 0.5999], ["Ti", 0.5135, 0.1502, 0.8077], ["O", 0.5289, 0.7633, 0.941], ["Ti", 0.9148, 0.6301, 0.5963], ["O", 0.1583, 0.3891, 0.5451], ["O", 0.9023, 0.8998, 0.9832], ["O", 0.6391, 0.5293, 0.6932], ["O", 0.2601, 0.5437, 0.6148], ["Ti", 0.9422, 0.8666, 0.9285], ["O", 0.7174, 0.7077, 0.478], ["Ti", 0.5762, 0.8629, 0.572], ["O", 0.9413, 0.1942, 0.6171], ["O", 0.2461, 0.2179, 0.4842], ["O", 0.5044, 0.4466, 0.7601]]}, "structure_after_r2scan": {"lattice_angstrom": [[11.361, 0.0, 0.0], [0.0, 11.361, 0.0], [0.0, 0.0, 32.908]], "sites_fractional": [["Ge", 0.972, 0.9877, 0.4323], ["Ge", 0.2727, 0.2697, 0.4332], ["Ge", 0.0206, 0.5223, 0.433], ["Ge", 0.224, 0.7283, 0.4235], ["Ge", 0.5093, 0.0107, 0.4357], ["Ge", 0.7133, 0.2236, 0.4305], ["Ge", 0.4727, 0.484, 0.4265], ["Ge", 0.7737, 0.7739, 0.4319], ["Ge", 0.1212, 0.3707, 0.3919], ["Ge", 0.3735, 0.1219, 0.3911], ["Ge", 0.1146, 0.8806, 0.3888], ["Ge", 0.3685, 0.6226, 0.384], ["Ge", 0.6193, 0.3726, 0.3883], ["Ge", 0.8632, 0.1227, 0.3889], ["Ge", 0.6215, 0.8744, 0.3914], ["Ge", 0.8754, 0.6259, 0.3904], ["Ge", 0.9958, 0.2472, 0.347], ["Ge", 0.2481, 0.9998, 0.3463], ["Ge", 0.9978, 0.7496, 0.345], ["Ge", 0.2429, 0.4927, 0.3444], ["Ge", 0.496, 0.2467, 0.3452], ["Ge", 0.7447, 0.9966, 0.3451], ["Ge", 0.5006, 0.7502, 0.3455], ["Ge", 0.7493, 0.4992, 0.3466], ["Ge", 0.125, 0.125, 0.3021], ["Ge", 0.375, 0.375, 0.3021], ["Ge", 0.125, 0.625, 0.3021], ["Ge", 0.375, 0.875, 0.3021], ["Ge", 0.625, 0.125, 0.3021], ["Ge", 0.875, 0.375, 0.3021], ["Ge", 0.625, 0.625, 0.3021], ["Ge", 0.875, 0.875, 0.3021], ["Ge", 0.0, 0.0, 0.2589], ["Ge", 0.25, 0.25, 0.2589], ["Ge", 0.0, 0.5, 0.2589], ["Ge", 0.25, 0.75, 0.2589], ["Ge", 0.5, 0.0, 0.2589], ["Ge", 0.75, 0.25, 0.2589], ["Ge", 0.5, 0.5, 0.2589], ["Ge", 0.75, 0.75, 0.2589], ["Ge", 0.125, 0.375, 0.2158], ["Ge", 0.375, 0.125, 0.2158], ["Ge", 0.125, 0.875, 0.2158], ["Ge", 0.375, 0.625, 0.2158], ["Ge", 0.625, 0.375, 0.2158], ["Ge", 0.875, 0.125, 0.2158], ["Ge", 0.625, 0.875, 0.2158], ["Ge", 0.875, 0.625, 0.2158], ["Ge", 0.0, 0.25, 0.1726], ["Ge", 0.25, 0.0, 0.1726], ["Ge", 0.0, 0.75, 0.1726], ["Ge", 0.25, 0.5, 0.1726], ["Ge", 0.5, 0.25, 0.1726], ["Ge", 0.75, 0.0, 0.1726], ["Ge", 0.5, 0.75, 0.1726], ["Ge", 0.75, 0.5, 0.1726], ["Ge", 0.125, 0.125, 0.1295], ["Ge", 0.375, 0.375, 0.1295], ["Ge", 0.125, 0.625, 0.1295], ["Ge", 0.375, 0.875, 0.1295], ["Ge", 0.625, 0.125, 0.1295], ["Ge", 0.875, 0.375, 0.1295], ["Ge", 0.625, 0.625, 0.1295], ["Ge", 0.875, 0.875, 0.1295], ["Ge", 0.0055, 0.9988, 0.0842], ["Ge", 0.2465, 0.2454, 0.085], ["Ge", 0.0011, 0.4992, 0.0871], ["Ge", 0.2576, 0.7487, 0.0856], ["Ge", 0.5024, 0.0008, 0.0829], ["Ge", 0.7446, 0.252, 0.0863], ["Ge", 0.5023, 0.4987, 0.0877], ["Ge", 0.7579, 0.7527, 0.0847], ["Ge", 0.1179, 0.3719, 0.0426], ["Ge", 0.3728, 0.1291, 0.0392], ["Ge", 0.1336, 0.866, 0.0401], ["Ge", 0.393, 0.6279, 0.043], ["Ge", 0.6163, 0.3753, 0.0422], ["Ge", 0.8792, 0.1378, 0.0443], ["Ge", 0.6357, 0.8752, 0.0388], ["Ge", 0.8921, 0.6308, 0.0423], ["Ge", 0.9479, 0.3009, 0.9983], ["Ge", 0.2814, 0.9689, 0.999], ["Ge", 0.0626, 0.6996, 0.9969], ["Ge", 0.2644, 0.4911, 0.009], ["Ge", 0.4662, 0.2828, 0.9953], ["Ge", 0.783, 0.9965, 0.0013], ["Ge", 0.5416, 0.7237, 0.9955], ["Ge", 0.7471, 0.5127, 0.0081], ["O", 0.5229, 0.2242, 0.9501], ["O", 0.4041, 0.2647, 0.7787], ["O", 0.472, 0.6343, 0.6491], ["Ti", 0.3218, 0.1328, 0.7565], ["Ti", 0.3479, 0.3992, 0.7322], ["O", 0.3733, 0.3819, 0.4475], ["Ga", 0.4056, 0.8921, 0.9339], ["Ga", 0.2091, 0.049, 0.6729], ["O", 0.2047, 0.657, 0.8421], ["Ga", 0.1392, 0.5415, 0.657], ["O", 0.2986, 0.7879, 0.4656], ["Ti", 0.0032, 0.4354, 0.5336], ["O", 0.956, 0.7923, 0.6948], ["O", 0.6579, 0.5564, 0.5478], ["Ga", 0.6137, 0.1148, 0.926], ["Ti", 0.8397, 0.9425, 0.5702], ["O", 0.0331, 0.0673, 0.4721], ["O", 0.4121, 0.7548, 0.7241], ["Ti", 0.0757, 0.8108, 0.6626], ["O", 0.0267, 0.8172, 0.8698], ["O", 0.701, 0.9042, 0.5463], ["O", 0.884, 0.4538, 0.8298], ["O", 0.2502, 0.9351, 0.5384], ["Ga", 0.769, 0.5588, 0.8406], ["O", 0.3778, 0.4645, 0.8395], ["O", 0.5189, 0.9917, 0.9068], ["O", 0.2628, 0.9719, 0.9456], ["O", 0.7296, 0.1792, 0.785], ["Ti", 0.2303, 0.251, 0.5368], ["Ti", 0.6141, 0.3828, 0.6705], ["Ti", 0.4681, 0.8971, 0.7421], ["O", 0.8513, 0.9775, 0.8373], ["O", 0.8746, 0.7821, 0.5822], ["O", 0.7055, 0.5866, 0.8902], ["Ga", 0.9279, 0.8387, 0.8259], ["Ti", 0.1852, 0.6629, 0.5772], ["O", 0.9519, 0.2794, 0.5286], ["O", 0.1297, 0.6259, 0.4473], ["O", 0.4989, 0.084, 0.7517], ["O", 0.6214, 0.0341, 0.8342], ["O", 0.7298, 0.1588, 0.8885], ["O", 0.7214, 0.7726, 0.6882], ["Ti", 0.6023, 0.642, 0.5061], ["O", 0.4461, 0.37, 0.6833], ["Ti", 0.6478, 0.67, 0.6558], ["Ga", 0.7905, 0.2382, 0.5242], ["O", 0.1903, 0.7478, 0.7594], ["O", 0.1226, 0.3941, 0.8246], ["O", 0.0324, 0.966, 0.6377], ["O", 0.0415, 0.6052, 0.556], ["O", 0.8367, 0.0866, 0.5367], ["O", 0.6403, 0.678, 0.7627], ["O", 0.0208, 0.6479, 0.6342], ["Ti", 0.8883, 0.1515, 0.9132], ["O", 0.1653, 0.9106, 0.6994], ["O", 0.7874, 0.811, 0.9153], ["O", 0.9872, 0.8797, 0.7733], ["Ti", 0.9303, 0.0764, 0.6578], ["Ti", 0.4986, 0.4048, 0.8141], ["O", 0.8136, 0.7152, 0.8226], ["Ga", 0.234, 0.5117, 0.8201], ["Ti", 0.9138, 0.3281, 0.647], ["Ga", 0.9982, 0.1089, 0.524], ["O", 0.0758, 0.1355, 0.6874], ["O", 0.9734, 0.4811, 0.4822], ["Ti", 0.2796, 0.662, 0.7272], ["O", 0.5188, 0.5564, 0.4717], ["Ga", 0.7016, 0.9183, 0.6622], ["O", 0.5056, 0.7601, 0.531], ["O", 0.285, 0.7038, 0.5419], ["O", 0.5556, 0.2713, 0.8375], ["O", 0.6389, 0.498, 0.8131], ["O", 0.9197, 0.21, 0.8562], ["Ti", 0.7058, 0.4464, 0.5858], ["Ti", 0.5177, 0.1244, 0.6908], ["O", 0.133, 0.136, 0.5562], ["O", 0.3253, 0.9544, 0.7544], ["O", 0.4058, 0.0582, 0.8259], ["O", 0.1788, 0.6854, 0.683], ["O", 0.0045, 0.955, 0.5547], ["O", 0.5037, 0.1456, 0.6383], ["Ti", 0.4017, 0.503, 0.6424], ["O", 0.3545, 0.8515, 0.8785], ["Ti", 0.3598, 0.8466, 0.51], ["Ga", 0.0818, 0.2118, 0.7371], ["O", 0.9585, 0.2674, 0.7679], ["O", 0.8752, 0.8773, 0.4524], ["Ti", 0.1558, 0.9048, 0.7633], ["O", 0.8279, 0.0006, 0.6969], ["Ti", 0.6695, 0.7864, 0.7986], ["O", 0.0373, 0.7493, 0.9468], ["O", 0.615, 0.1167, 0.4514], ["O", 0.7536, 0.6057, 0.6221], ["Ti", 0.1515, 0.9634, 0.579], ["Ti", 0.7866, 0.2589, 0.7398], ["Ga", 0.8667, 0.8743, 0.7314], ["O", 0.9617, 0.0166, 0.9141], ["O", 0.5113, 0.8631, 0.7939], ["O", 0.4679, 0.9766, 0.5731], ["O", 0.551, 0.4339, 0.6202], ["O", 0.3582, 0.3918, 0.9802], ["O", 0.3589, 0.2304, 0.5673], ["O", 0.2281, 0.287, 0.7351], ["O", 0.2594, 0.0411, 0.62], ["O", 0.5647, 0.9667, 0.6919], ["O", 0.8798, 0.4662, 0.5775], ["Ti", 0.6563, 0.7268, 0.9053], ["Ti", 0.7746, 0.1083, 0.8354], ["O", 0.6968, 0.3122, 0.5607], ["O", 0.6403, 0.2378, 0.7027], ["Ti", 0.4838, 0.9323, 0.8516], ["O", 0.8426, 0.4087, 0.982], ["O", 0.3433, 0.1184, 0.6987], ["O", 0.751, 0.0808, 0.9562], ["O", 0.4113, 0.8778, 0.992], ["Ga", 0.6411, 0.5219, 0.7529], ["O", 0.7457, 0.8876, 0.7674], ["O", 0.0429, 0.4141, 0.6601], ["O", 0.1687, 0.5906, 0.9815], ["O", 0.1612, 0.0889, 0.7648], ["O", 0.9679, 0.2402, 0.9489], ["O", 0.7568, 0.3743, 0.6412], ["O", 0.6018, 0.7973, 0.8579], ["O", 0.7609, 0.2941, 0.4742], ["O", 0.8805, 0.2355, 0.6922], ["O", 0.4529, 0.9552, 0.482], ["O", 0.2902, 0.5058, 0.6903], ["Ti", 0.9781, 0.3341, 0.8223], ["O", 0.1891, 0.8975, 0.8179], ["O", 0.7584, 0.4067, 0.7451], ["O", 0.2712, 0.5244, 0.7637], ["O", 0.162, 0.8083, 0.6041], ["O", 0.7941, 0.9951, 0.622], ["O", 0.6593, 0.6166, 0.9786], ["O", 0.6127, 0.8154, 0.6228], ["Ti", 0.1914, 0.8016, 0.86], ["Ga", 0.4001, 0.1044, 0.5976], ["Ti", 0.5305, 0.1438, 0.8056], ["O", 0.5216, 0.7571, 0.9409], ["Ti", 0.9121, 0.6352, 0.5941], ["O", 0.1542, 0.3934, 0.5439], ["O", 0.894, 0.8991, 0.9833], ["O", 0.6374, 0.529, 0.6933], ["O", 0.2556, 0.5456, 0.6141], ["Ti", 0.9332, 0.8613, 0.9303], ["O", 0.7169, 0.71, 0.4773], ["Ti", 0.5698, 0.8611, 0.5711], ["O", 0.9362, 0.1953, 0.6188], ["O", 0.2397, 0.2218, 0.4827], ["O", 0.4917, 0.4521, 0.7572]]}, "definitions": "The barrier for holes is the channel's valence edge less the insulator's, and that for electrons is the insulator's conduction edge less the channel's. By our own rule, the glass's valence edge passes over one filled level for every 20 anions, which in oxides usually puts it 0.2 to 0.7 eV under the highest, and with nitrogen can put it further. Its conduction edge passes over up to as many empty levels that are spread over fewer than ten atoms.", "run_times": ["r²SCAN and HSE06 on the channel's crystal in our DFT code (8 atoms): 44 s on 16 vCPUs (Intel Xeon).", "melt, quench and vibrations of the glass with PET-MAD, 6 runs (114 atoms): 1,503 to 3,183 s each on 4 vCPUs (AMD EPYC, Intel Xeon).", "r²SCAN relaxation of the glass in our DFT code, 6 runs (114 atoms): 190 to 636 s each on 16 vCPUs (AMD EPYC).", "levels of the glass in our DFT code, once with HSE06 and twice with dielectric-dependent PBE0, 6 runs (114 atoms): 344 to 808 s each on 16 vCPUs (AMD EPYC).", "melt and quench of the insulator on the channel with PET-MAD, 10 runs (238 atoms): 566 to 1,295 s each on 16 vCPUs (AMD EPYC, Intel Xeon).", "r²SCAN relaxation of the stack in our DFT code, 10 runs (238 atoms): 259 to 863 s each on 16 vCPUs (AMD EPYC, Intel Xeon)."]}